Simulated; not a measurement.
{"formula": "Ni7Ga3", "space_group": "C2/m", "property": "orbital make-up of the electronic states", "method": {"name": "r²SCAN, with Löwdin's projections of the states", "program": "our DFT code", "known_error": "In our tests on 61 crystals, our DFT code and VASP agreed within 0.05 eV on a centre and 1 point on a share nine times in ten, but another choice of orbitals often changes a share by 10 to 60% of itself, and typically moves a centre by 0.1 eV, or by 0.3 for an early metal's d and 0.7 for a metal's p."}, "notes": ["Our DFT code projects the states on free atoms' orbitals, made orthogonal by Löwdin's method, and our own script averages over energy, so counts and shares are approximate.", "A shell's centre is the mean energy of the middle 80% of its filled states, over all its element's atoms, and its marks are the means around their 10% and 90% points. Its count includes its share of the bonds, so a formally empty shell has one too.", "Energies are from the Fermi level, and states are counted down to −12 eV, or −17 for Ga 4s and Ga 4p. A shell may have gaps between its marks, so its centre is a mean and needn't be a level. Weight in a distant band can pull a mark far out, and the centre too.", "Densities of states are of both spins, and are converged to about 5%, except beside narrow peaks and in dips. Those at the Fermi level are averaged over about 0.1 eV, so beside a steep edge they take in its tail.", "The rest of the states lies in shells that aren't named, such as most elements' outer s, or in no orbital, as between the atoms. Most metals' empty p shells aren't projected on, so their neighbours' counts and shares take in part of that weight."], "caution": "The crystal's structure or ground state is in some doubt; see the notes after the results.", "values": {"filled_shells": {"Ni 3d": {"electrons_per_atom": 8.9, "centre_eV": -1.88, "lower_mark_eV": -3.6, "upper_mark_eV": -0.6}, "Ga 4s": {"electrons_per_atom": 1.2, "centre_eV": -7.54, "lower_mark_eV": -10.2, "upper_mark_eV": -3.0}, "Ga 4p": {"electrons_per_atom": 2.5, "centre_eV": -4.35, "lower_mark_eV": -8.1, "upper_mark_eV": -1.7}}, "states_at_the_fermi_level_per_eV_per_atom": 0.49, "mean_states_per_eV_per_atom_in_ranges_from_the_fermi_level": {"−1.5 to 0 eV": 1.92, "−0.3 to 0 eV": 0.96, "0 to 0.3 eV": 0.46, "0 to 1.5 eV": 0.4}, "shares_at_the_fermi_level_percent": {"Ni 3d": 84, "Ga 4p": 8, "Ga 4s": 2, "the rest": 5}, "states_at_the_fermi_level_per_eV_per_atom_of_its_element": {"Ni 3d": 0.59, "Ga 4s": 0.039, "Ga 4p": 0.14}}, "structure": {"cell": {"a": 12.827, "b": 3.633, "c": 5.005, "beta": 105.5}, "sites": [["Ni", "2a", 0, 0, 0], ["Ni", "4i", 0.2023, 0, 0.615], ["Ni", "4i", 0.3952, 0, 0.1805], ["Ni", "4i", 0.4029, 0, 0.6841], ["Ga", "2c", 0, 0, 0.5], ["Ga", "4i", 0.194, 0, 0.1246]], "relaxed_in": "r²SCAN", "starting_structure": "a calculated one, made by putting other elements into a structure from the Materials Project or the Crystallography Open Database and relaxing it with the learned potential PET-OMat"}, "ground_state": {"method": "r²SCAN", "program": "our DFT code", "energy_above_hull_meV_per_atom": 12, "magnetic_order": "antiferromagnetic", "kind_of_order_is_decided_in_this_method": false}, "notes_on_the_results": {"notes": ["Within 1.5 eV of the Fermi level the density of states, per eV and atom and averaged over about 0.1 eV, is highest (2.77) at −1.15 eV. It stays above half of that from −1.63 to −0.58 eV, which reaches beyond those 1.5 eV. Within 1.5 eV of the Fermi level it is lowest (0.31) at the upper end of that range.", "The remaining notes are on the crystal's structure and ground state.", "Learned potentials relaxed some other structures of this formula and put them higher, and DFT didn't calculate them, so one may still be lower.", "The magnetic order is undecided, since the lowest states are too close to rank with confidence. Only some starts reach its moments, and DFT often gives such a metal moments that the real one lacks, so this one's may not be real."]}, "run_times": {"this_property": ["Our DFT code, r²SCAN single point with density of states (20 atoms, 10×10×10 k-mesh, 19×19×19 k-mesh for the density of states, spin-polarised): 11 min on 16 vCPUs (AMD EPYC)."]}}